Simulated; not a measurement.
{"formula": "Zr3Cu", "space_group": "Cmcm", "property": "orbital make-up of the electronic states", "method": {"name": "r²SCAN, with Löwdin's projections of the states", "program": "our DFT code", "known_error": "In our tests on 61 crystals, our DFT code and VASP agreed within 0.05 eV on a centre and 1 point on a share nine times in ten, but another choice of orbitals often changes a share by 10 to 60% of itself, and typically moves a centre by 0.1 eV, or by 0.3 for an early metal's d and 0.7 for a metal's p."}, "notes": ["Our DFT code projects the states on free atoms' orbitals, made orthogonal by Löwdin's method, and our own script averages over energy, so counts and shares are approximate.", "A shell's centre is the mean energy of the middle 80% of its filled states, over all its element's atoms, and its marks are the means around their 10% and 90% points. Its count includes its share of the bonds, so a formally empty shell has one too.", "Energies are from the Fermi level, and states are counted down to −12 eV, or −17 for Zr 4d. A shell may have gaps between its marks, so its centre is a mean and needn't be a level. Weight in a distant band can pull a mark far out, and the centre too.", "Densities of states are of both spins, and are converged to about 5%, except beside narrow peaks and in dips. Those at the Fermi level are averaged over about 0.1 eV, so beside a steep edge they take in its tail.", "The rest of the states lies in shells that aren't named, such as most elements' outer s, or in no orbital, as between the atoms. Most metals' empty p shells aren't projected on, so their neighbours' counts and shares take in part of that weight."], "caution": "The crystal's structure or ground state is in some doubt; see the notes after the results.", "structure": {"cell": {"a": 3.249, "b": 10.785, "c": 9.333}, "sites": [["Zr", "4c", 0, 0.0735, 0.25], ["Zr", "8f", 0, 0.3669, 0.0429], ["Cu", "4c", 0, 0.7763, 0.25]], "relaxed_in": "r²SCAN", "starting_structure": "a calculated one from the Alexandria database"}, "values": {"filled_shells": {"Zr 4d": {"electrons_per_atom": 3.1, "centre_eV": -1.48, "lower_mark_eV": -3.7, "upper_mark_eV": -0.3}, "Cu 3d": {"electrons_per_atom": 9.6, "centre_eV": -3.8, "lower_mark_eV": -4.1, "upper_mark_eV": -3.1}}, "states_at_the_fermi_level_per_eV_per_atom": 1.11, "mean_states_per_eV_per_atom_in_ranges_from_the_fermi_level": {"−1.5 to 0 eV": 1.14, "−0.3 to 0 eV": 1.1, "0 to 0.3 eV": 1.17, "0 to 1.5 eV": 1.08}, "shares_at_the_fermi_level_percent": {"Zr 4d": 77, "Cu 3d": 3, "the rest": 20}, "states_at_the_fermi_level_per_eV_per_atom_of_its_element": {"Zr 4d": 1.15, "Cu 3d": 0.12}}, "ground_state": {"method": "r²SCAN", "program": "our DFT code", "energy_above_hull_meV_per_atom": 44, "magnetic_order": "none"}, "notes_on_the_results": {"notes": ["Within 1.5 eV of the Fermi level the density of states, per eV and atom and averaged over about 0.1 eV, is highest (1.59) at −1.10 eV. It stays above half of that from −1.48 to +0.42 eV. Within 1.5 eV of the Fermi level it is lowest (0.79) at the lower end of that range.", "The remaining notes are on the crystal's structure and ground state.", "Another structure of this formula, one from Alexandria in space group P4/mmm, lies 19 meV per atom below the crystal."]}, "run_times": {"this_property": ["Our DFT code, r²SCAN single point with density of states (8 atoms, 484 k-points, 3,087-point k-mesh for the density of states): 29 s on 16 vCPUs (AMD EPYC)."]}}